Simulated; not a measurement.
{"formula": "MgZrAg2", "space_group": "P4/mmm", "property": "magnetic ground state among collinear orders", "method": {"name": "r²SCAN", "program": "dft", "known_error": "On metals with no moment on V to Ni or in an f shell in our tests, it told rightly whether a magnet has a net moment or is an antiferromagnet in 4 of 7, gave moments to 7 of 18 that have no magnetic order, and made weak magnets' moments several times too large. Its competing phases and elements may have used any of our builds. Put on one zero, their energies agreed within 0.13 meV per atom in nine of ten, but about one magnetic run in fifty ended in another state."}, "notes": ["The moments are spins alone, and a site's is that within a sphere whose radius is about 0.4 of its atom's shortest bond.", "The polarisation is averaged over about 0.1 eV.", "r²SCAN can give a metal moments that are too large, or that the real one lacks, and can choose the wrong order."], "caution": "Some of these results are doubtful; see the notes after them.", "structure": {"cell": {"a": 3.19, "c": 7.482}, "sites": [["Mg", "1a", 0, 0, 0], ["Zr", "1b", 0, 0, 0.5], ["Ag", "2h", 0.5, 0.5, 0.2333]], "relaxed_in": "r²SCAN", "starting_structure": "a calculated one from the Alexandria database"}, "values": {"magnetic_order": "ferromagnetic", "kind_of_order_is_decided_in_this_method": false, "net_moment_μB_per_formula_unit": 0.86, "magnetisation_T": 0.13, "site_moments_μB": {"Zr": 0.53}, "spin_polarisation_at_fermi_level_percent": 19, "list_of_orders": [{"order": "parallel spins", "energy_meV_per_magnetic_atom": 0}, {"order": "spins opposed in none of the Zr–Zr pairs at 3.18 Å and all at 7.52 Å", "energy_meV_per_magnetic_atom": 2.9}, {"order": "spins opposed in 1/4 of the Zr–Zr pairs at 3.18 Å and none at 7.52 Å", "energy_meV_per_magnetic_atom": 6.6}, {"order": "spins opposed in half of the Zr–Zr pairs at 3.18 Å and none at 7.52 Å (0.4 μB on Zr)", "energy_meV_per_magnetic_atom": 7.8}]}, "ground_state": {"method": "r²SCAN", "program": "dft", "energy_above_hull_meV_per_atom": 61}, "notes_on_the_results": {"notes": ["By their coarse meshes of k-points, the list's energies can be several meV off.", "The crystal's relaxation began in space group Pmmm with 4 atoms in the primitive cell, and ended within 0.03 Å of the higher symmetry of space group P4/mmm.", "Another structure of this formula, one built by analogy with a form of MgZrAu₂, in space group Fm-3m, lies 24 meV per atom below the crystal.", "The magnetic order is undecided, since the lowest states are too close to rank with confidence. One of them has opposed spins and no net moment, and the values are for another.", "No state is clearly lower than this one, of those found from nine collinear starts. The list's distances and energies, per Zr, are from rougher runs with fewer k-points, on the structure relaxed from parallel spins. With the two compared states relaxed and with the full k-points, the best other state (spins opposed in 1/4 of the pairs at 3.18 Å and none at 7.52 Å) lies 0.2 meV per Zr lower. That is so slight that parallel spins are shown by convention. The list leaves out the state without moments, which lies at +41.", "The best other state, which lay at +6.6 meV per Zr in the rougher runs, has relaxed into a structure that differs from the ground state's by a strain of up to 1.9% and shifts of up to 0.03 Å. A start with parallel spins that is relaxed from there reaches no clearly lower form."]}}